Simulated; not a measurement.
{"property": "core-level binding energies and their shifts (XPS)", "surface": "bare Cu₂O(111)", "species": "What this step leaves on the surface.", "step": "Dissociative adsorption, on bare Cu₂O(111): HfCl₄ dissociates at its bond to Cl", "equation": "HfCl₄ → HfCl₃* + Cl*", "notation": "A star marks what is bound to the surface.", "molecules": ["HfCl₄, hafnium tetrachloride"], "structure_from": "r²SCAN+rVV10 in our DFT code relaxed it, after a search with a learned potential. In that functional the step's energy is -3.31 eV, where a negative one is downhill. That doesn't show that the step occurs, and the product may have lower forms.", "series": ["Core levels after a step on several surfaces: HfCl₄ dissociates at its bond to Cl, changing the surface", "Core levels after a step on bare Cu₂O(111): MCl₄ dissociates at its bond to Cl, changing the central atom M", "Core levels after a step on bare Cu₂O(111): HfL₄ dissociates at its bond to L, changing the ligand L"], "slab": "The slab was cut from the bulk crystal, with 4 trilayers, of which the lowest 2 are held. Its back is bare and relaxed. Here its cell has 32 O, 64 Cu, Hf and 4 Cl in all, on 1.24 nm², which makes 0.81 of the added species per nm². This is the stoichiometric face, whose singly bonded Cu have sunk sideways, 1.6 Å from their sites, and move easily. A face without them may be more stable, and wasn't tried. The clean face is metastable, as a rearranged form of a slab of 96 atoms lies about 0.1 eV lower in r²SCAN+rVV10.", "definition": "A binding energy is the energy that takes one electron out of that atom's core shell, with the other electrons relaxed and the nuclei held, as in the main line of an X-ray photoelectron spectrum (XPS). It counts from the clean face's vacuum level, with the substrate's own lines held where they are on the clean face, as spectra are aligned in practice. A measured spectrum counts from the sample's Fermi level, and so lies several eV lower, so it's the distances between the lines here, the substrate's included, that compare with one. A shift is this line less the other, so that a positive one is a higher binding energy. Its initial-state part is the change in the depth of the shell's Kohn–Sham level without a hole, and its final-state part is the rest, which is negative where the hole is better screened. Satellites, multiplets and vibrations are left out.", "method": "Plane-wave PAW DFT in VASP 6.6.1, in r²SCAN, HSE06 and PBEsol, all on that one structure, with a cutoff of 450 eV, real-space projectors, Gaussian smearing of 0.05 eV, the Γ point, and the Coulomb kernel cut off across the vacuum. The PAW files are O, Cu, Hf_sv_GW and Cl_GW. Each energy is the difference of two self-consistent total energies, with and without the hole (ΔSCF). The hole is spherical and has no spin, and the rest of the core is frozen. The runs have no spin. The electron leaves the slab. Our own classical correction turns the thin slab, with a hole in every cell, into a thick solid with one hole. It treats the hole as a charge in a layered dielectric (after Komsa and Pasquarello, Phys. Rev. Lett. 110, 095505, 2013), whose permittivity is the slab's own answer to a field in r²SCAN. With a hole the bands' fillings are held, with few or no empty bands, so VASP's warnings of too few bands and of their order are expected. The energy is minimised until a step gains under 3 meV, or for at most 16 steps (twice, if those still gain over 30), in PBEsol from the ground state's orbitals, and then in each other functional from the last one's. That aims at the state which grows out of the ground state, though where the hole pulls an empty level down, electrons can drift into it. Charges are Bader's, from critic2, and count the hole's own. They're only a rough guide to a shift, since a hole makes its atom's basin swell, and the border between two atoms of one element moves easily. So a species' gain of Bader electrons overstates what the hole draws from the slab, most of all where its atom is bonded to the surface. A bond here is a distance within about 0.4 Å of the sum of two covalent radii.", "scale": "The calculation gives only differences, so each functional is made to match one measured line of each element, which no shift depends on: Hf 4f7/2 at 14.2 eV from the Fermi level in hafnium (as given by the X-Ray Data Booklet), with HSE06 made to match r²SCAN on HfCl4 gas instead; Cl 2p3/2 at 207.39 eV in HCl gas (as given by Beach, 1985); O 1s at 539.9 eV in H2O gas (as given by Ozaki et al., 2016); Cu 2p3/2 at 932.7 eV from the Fermi level in copper (as given by the X-Ray Data Booklet), with HSE06 made to match r²SCAN on Cu(hfac)(vtms) gas instead. ", "known_errors": "Our lab check was on OH, water and small molecules on oxides, half of them on TiO₂. r²SCAN missed 14 measured shifts between two lines of one element in one sample by 0.30 eV on average, or 11% of their mean size (HSE06 by 0.31 eV and PBEsol by 0.29 eV), and by 1.1 at most, and had the right sign in 14 of the 14 of 0.2 eV or more. It missed 4 distances between lines of unlike elements by 0.34 eV on average, or 0.16% (HSE06 by 0.26 eV and PBEsol by 0.53 eV), and by 0.5 at most. That met our own marks. It had no case like this one, with such a species on this sort of substrate, so these values' errors may be larger. A transition metal's own line in a compound is less sure: r²SCAN missed 6 measured shifts of Ti, Cr, Fe and Co between gases by 0.45 eV on average, or 18% (HSE06 by 0.30 eV). The scale of Hf and Cu is set in a metallic crystal, and carries over to other materials less well. On such scales r²SCAN's binding energies of gases were off from measurements by -0.1 to +0.1 eV for Sn, -1.2 to -0.3 eV for Ti, -1.1 to -0.3 eV for Cr, +0.3 to +0.4 eV for Fe and +0.2 to +0.9 eV for Co (at most 0.3%), and no other element was tested. A distance between such a line and another element's has that error too, and shifts between like compounds should be surer. On the molecules by which we chose the PAW files, r²SCAN's shifts differed on average from those of all-electron PySCF, whose whole core relaxes, by 0.04 eV for Hf (2%; 3 molecules; 0.25 eV in the final-state part alone), 0.09 eV for Cl (3%; 7 molecules; 0.03 eV in the final-state part alone), 0.03 eV for O (2%; 8 molecules; 0.05 eV in the final-state part alone) and 0.09 eV for Cu (16%; 3 molecules; 0.10 eV in the final-state part alone). In tests on a few insulators and semiconductors, a line moved by 0.03 eV on average and 0.16 at most with the holes twice as far apart, at the same coverage (21 holes, in PBEsol); by 0.03 eV on average and 0.10 at most with a thicker slab (9 holes, in PBEsol); by 0.01 eV on average and 0.08 at most with a finer k-mesh (15 holes, in PBEsol); by 0.03 eV on average and 0.13 at most with a cutoff of 600 eV and exact projectors (9 holes, in r²SCAN). Between our thin slabs of one compound, the distance of the substrate's own lines from each other varies by up to about 0.4 eV (0.7 in SrTiO₃). No shift of a surface species from a free molecule was checked against measurements, and such a one also has the error of the face's vacuum level. The lines are for this coverage, and include the field of the species in the other cells. In three PBEsol tests outside metals, a quarter of the coverage moved a line by 0.14 to 0.37 eV, or 14 to 27% of the species' change to the vacuum level. A line also depends on its structure: bonds 0.02 Å shorter moved one molecule's Hf 4f by 0.22 eV.", "substrate": {"about": "Its own lines are of a hole on one atom near the clean slab's middle, which is only 4 Å under its outermost atoms, moved by their initial-state shifts to the mean of that element's atoms there.", "binding_energy_eV": {"Cu 2p3/2": {"r²SCAN": 937.39, "HSE06": 937.46, "PBEsol": 937.4}, "O 1s": {"r²SCAN": 535.73, "HSE06": 535.67, "PBEsol": 536.01}}, "standard_deviation_of_those_atoms'_levels_in_r²SCAN_eV": {"Cu": 0.1, "O": 0.0}, "electronic_permittivity_in_the_slab's_middle_in_r²SCAN": 10.4, "change_of_the_vacuum_level_from_the_clean_face's_in_r²SCAN_eV": 0.84}, "lines": [{"line": "Hf 4f7/2", "atom": "Hf1", "which_is": "Hf in Cl3Hf, bonded to 3 Cl, and to 2 O of the surface", "atoms_like_it_with_itself": 1, "bond_lengths_ang": {"Cl": [2.35, 2.52, 2.59], "surface O": [1.92, 1.99]}, "height_over_the_clean_face's_outermost_heavy_atom_ang": 1.4, "doubt": "Its energy was slow to settle, probably as electrons drifted into a level that the hole pulls down. So every functional's value may include some or all of that transfer, and a measured line may be split, or lie higher. ", "binding_energy_eV": {"r²SCAN": 21.47, "HSE06": 21.71, "PBEsol": 21.19}, "shifts": [{"from": "free HfCl4's Hf bonded to 4 Cl", "eV": {"r²SCAN": -2.8, "HSE06": -2.56, "PBEsol": -2.7}, "initial-state_part_in_r²SCAN_eV": -0.75, "final-state_part_in_r²SCAN_eV": -2.05}], "in_r²SCAN": {"bader_charge_without_and_with_the_hole_e": [2.44, 2.42], "species'_gain_of_bader_electrons_with_the_hole": 0.64, "correction_for_the_hole's_images_already_included_eV": 2.44}}, {"line": "Cl 2p3/2", "atom": "Cl2", "which_is": "Cl, bonded to Cu of the surface", "atoms_like_it_with_itself": 1, "bond_lengths_ang": {"surface Cu": [2.07]}, "height_over_the_clean_face's_outermost_heavy_atom_ang": 1.3, "doubt": "Its energy was slow to settle, probably as electrons drifted into a level that the hole pulls down. So every functional's value may include some or all of that transfer, and a measured line may be split, or lie higher. ", "binding_energy_eV": {"r²SCAN": 202.44, "HSE06": 202.32, "PBEsol": 202.57}, "shifts": [{"from": "free HfCl4's Cl bonded to Hf", "eV": {"r²SCAN": -3.69, "HSE06": -3.83, "PBEsol": -3.57}, "initial-state_part_in_r²SCAN_eV": -1.7, "final-state_part_in_r²SCAN_eV": -1.99}], "in_r²SCAN": {"bader_charge_without_and_with_the_hole_e": [-0.55, 0.07], "species'_gain_of_bader_electrons_with_the_hole": 0.29, "correction_for_the_hole's_images_already_included_eV": 2.46}}, {"line": "Cl 2p3/2", "atom": "Cl3", "which_is": "Cl in Cl3Hf, bonded to Hf, and to Cu of the surface", "atoms_like_it_with_itself": 2, "bond_lengths_ang": {"Hf": [2.59], "surface Cu": [2.14]}, "height_over_the_clean_face's_outermost_heavy_atom_ang": 1.5, "doubt": "Its energy was slow to settle, probably as electrons drifted into a level that the hole pulls down. So every functional's value may include some or all of that transfer, and a measured line may be split, or lie higher. ", "binding_energy_eV": {"r²SCAN": 204.16, "HSE06": 204.19, "PBEsol": 204.2}, "shifts": [{"from": "free HfCl4's Cl bonded to Hf", "eV": {"r²SCAN": -1.97, "HSE06": -1.96, "PBEsol": -1.94}, "initial-state_part_in_r²SCAN_eV": -0.12, "final-state_part_in_r²SCAN_eV": -1.85}], "in_r²SCAN": {"bader_charge_without_and_with_the_hole_e": [-0.59, 0.03], "species'_gain_of_bader_electrons_with_the_hole": 0.3, "range_of_the_like_atoms'_initial-state_shifts_from_this_one_eV": [0.0, 0.15], "correction_for_the_hole's_images_already_included_eV": 2.52}}, {"line": "Cl 2p3/2", "atom": "Cl4", "which_is": "Cl in Cl3Hf, bonded to Hf", "atoms_like_it_with_itself": 1, "bond_lengths_ang": {"Hf": [2.35]}, "height_over_the_clean_face's_outermost_heavy_atom_ang": 3.7, "doubt": "Its energy was slow to settle, probably as electrons drifted into a level that the hole pulls down. So every functional's value may include some or all of that transfer, and a measured line may be split, or lie higher. ", "binding_energy_eV": {"r²SCAN": 203.47, "HSE06": 203.54, "PBEsol": 203.55}, "shifts": [{"from": "free HfCl4's Cl bonded to Hf", "eV": {"r²SCAN": -2.66, "HSE06": -2.61, "PBEsol": -2.58}, "initial-state_part_in_r²SCAN_eV": -1.23, "final-state_part_in_r²SCAN_eV": -1.43}], "in_r²SCAN": {"bader_charge_without_and_with_the_hole_e": [-0.63, 0.09], "species'_gain_of_bader_electrons_with_the_hole": 0.37, "correction_for_the_hole's_images_already_included_eV": 2.9}}, {"line": "O 1s", "atom": "O5", "which_is": "surface O bonded to 3 Cu, and to Hf of the species", "atoms_like_it_with_itself": 2, "bond_lengths_ang": {"Cu": [1.93, 1.97, 2.13], "species Hf": [1.92]}, "height_over_the_clean_face's_outermost_heavy_atom_ang": 0.3, "doubt": "Its energy was slow to settle, probably as electrons drifted into a level that the hole pulls down. So every functional's value may include some or all of that transfer, and a measured line may be split, or lie higher. ", "binding_energy_eV": {"r²SCAN": 535.61, "HSE06": 535.81, "PBEsol": 535.84}, "shifts": [{"from": "the substrate's own line", "eV": {"r²SCAN": -0.12, "HSE06": 0.14, "PBEsol": -0.17}, "initial-state_part_in_r²SCAN_eV": -0.18, "final-state_part_in_r²SCAN_eV": 0.06}], "in_r²SCAN": {"bader_charge_without_and_with_the_hole_e": [-1.15, -0.75], "range_of_the_like_atoms'_initial-state_shifts_from_this_one_eV": [0.0, 0.21], "correction_for_the_hole's_images_already_included_eV": 2.37}}, {"line": "Cu 2p3/2", "atom": "Cu6", "which_is": "surface Cu bonded to O, and to Cl of the species", "atoms_like_it_with_itself": 3, "bond_lengths_ang": {"O": [1.85], "species Cl": [2.07]}, "height_over_the_clean_face's_outermost_heavy_atom_ang": -0.7, "doubt": "Its energy was slow to settle, probably as electrons drifted into a level that the hole pulls down. So every functional's value may include some or all of that transfer, and a measured line may be split, or lie higher. ", "binding_energy_eV": {"r²SCAN": 937.31, "HSE06": 937.36, "PBEsol": 937.33}, "shifts": [{"from": "the substrate's own line", "eV": {"r²SCAN": -0.09, "HSE06": -0.1, "PBEsol": -0.06}, "initial-state_part_in_r²SCAN_eV": -0.29, "final-state_part_in_r²SCAN_eV": 0.2}], "in_r²SCAN": {"bader_charge_without_and_with_the_hole_e": [0.51, 1.06], "range_of_the_like_atoms'_initial-state_shifts_from_this_one_eV": [-0.14, 0.29], "correction_for_the_hole's_images_already_included_eV": 2.26}}, {"line": "Cu 2p3/2", "atom": "Cu7", "which_is": "surface Cu bonded to O", "atoms_like_it_with_itself": 1, "bond_lengths_ang": {"O": [1.92]}, "height_over_the_clean_face's_outermost_heavy_atom_ang": -2.8, "doubt": "Its energy was slow to settle, probably as electrons drifted into a level that the hole pulls down. So every functional's value may include some or all of that transfer, and a measured line may be split, or lie higher. ", "binding_energy_eV": {"r²SCAN": 937.4, "HSE06": 937.71, "PBEsol": 937.37}, "shifts": [{"from": "the substrate's own line", "eV": {"r²SCAN": 0.01, "HSE06": 0.25, "PBEsol": -0.03}, "initial-state_part_in_r²SCAN_eV": -0.05, "final-state_part_in_r²SCAN_eV": 0.06}], "in_r²SCAN": {"bader_charge_without_and_with_the_hole_e": [0.25, 0.73], "correction_for_the_hole's_images_already_included_eV": 2.17}}], "agreement_of_the_functionals": {"shifts_whose_sign_they_agree_on": 4, "shifts_whose_sign_they_disagree_on": 1, "other_shifts_within_0.1_eV_of_zero_in_one_or_more": 2, "their_mean_span": "0.17 eV, or 11% of the shifts' mean size"}, "clean_face's_top_atoms'_binding_energies_in_r²SCAN_eV": ["O bonded to 3 Cu, 0.0 Å deep: 535.11", "Cu bonded to 2 O, 0.7 Å deep: 937.66", "O bonded to 4 Cu, 1.1 Å deep: 536.13", "Cu bonded to O, 1.2 Å deep: 937.54", "O bonded to 4 Cu, 2.5 Å deep: 535.58"], "structure": {"about": "In Å, with z along the outward normal. The atoms with lines are numbered, and the rest of the species and the slab's nearest atoms follow.", "cell_ang": [[11.965, 0.0, 0.0], [-5.982, 10.362, 0.0], [0.0, 0.0, 23.0]], "atoms": ["Hf1 0.00 0.00 0.00", "Cl2 -0.57 4.67 -0.09", "Cl3 -2.59 -0.04 0.09", "Cl4 -0.10 0.03 2.35", "O5 0.01 1.57 -1.09", "Cu6 -0.38 5.01 -2.12", "Cu7 -0.44 2.21 -4.23", "Cl 2.49 -0.31 0.14", "O -0.35 5.31 -3.94", "O -0.28 1.85 -6.11", "Cu -1.44 2.55 -1.91", "Cu 1.03 2.72 -2.33", "O -0.19 -1.37 -1.43", "Cu -0.42 0.33 -2.76", "Cu -2.99 0.04 -2.01", "Cu 2.87 -0.33 -1.99", "Cu -1.84 4.40 -4.55", "Cu 1.12 4.34 -4.48", "Cu -0.35 3.61 -6.69", "Cu -3.30 1.81 -4.52", "Cu -1.94 7.55 -2.15", "Cu 2.52 1.83 -4.44", "Cu -3.48 4.85 -2.20", "Cu -1.79 0.97 -6.73", "Cu 1.20 7.68 -2.20", "Cu -0.36 7.05 -4.54", "Cu -1.85 -0.69 -4.50", "Cu 2.86 5.14 -2.23", "Cu 1.08 -0.68 -4.50", "Cu 1.20 0.96 -6.79", "O -0.39 8.29 -1.63", "O 2.70 3.40 -1.82"]}, "run_times": ["the ground state of a slab in VASP, in PBEsol and then r²SCAN and then HSE06, with its answer to a field (101 atoms): 5,048 s on 16 vCPUs (AMD EPYC).", "a core hole of a slab in VASP, in PBEsol and then r²SCAN and then HSE06, 7 runs (101 atoms): 1,779 to 2,505 s each on 16 vCPUs (AMD EPYC, Intel Xeon).", "a core hole of a slab in VASP, in r²SCAN and then HSE06 (101 atoms): 4,034 s on 16 vCPUs (AMD EPYC)."]}